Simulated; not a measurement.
{"formula": "K2TlGaF6", "space_group": "R-3", "property": "electric field gradients and quadrupole couplings", "method": {"name": "r²SCAN", "program": "dft", "known_error": "In our tests on 74 crystals, 83 quadrupole couplings of various elements lay typically 10% from the measured ones, and within 25% four times in five, though small ones can be far off."}, "notes": ["The gradients are for atoms at rest. Vzz is the tensor's principal value of largest size. A coupling is the size of eQVzz/h, for the isotope's tabulated quadrupole moment Q (Stone, IAEA, INDC(NDS)-0833, 2021).", "Spin–orbit coupling is left out, which can move the gradients at and beside Tl. In our tests it moved some heavy elements' by next to nothing, and Bi's in Bi₂Se₃ by over half.", "We haven't compared a gradient at Tl with measurement, so the known error doesn't cover it.", "The remaining notes are on the crystal's structure and ground state.", "Without spin–orbit coupling, the gap in r²SCAN of a halide of Tl or Pb is typically about 10% too narrow.", "With spin–orbit coupling a gap in r²SCAN is usually too narrow, so it needn't be nearer the real one than the gap without."], "structure": {"cell": {"a": 6.395, "c": 14.546}, "sites": [["K", "6c", 0, 0, 0.2634], ["Tl", "3a", 0, 0, 0], ["Ga", "3b", 0, 0, 0.5], ["F", "18f", 0.0323, 0.2569, 0.5759]], "relaxed_in": "r²SCAN", "starting_structure": "a calculated one from the Alexandria database"}, "values": {"sites": {"K": {"Vzz_1e21_V_per_m2": 1.24, "asymmetry": 0.0, "isotope": "39K", "quadrupole_coupling_size_MHz": 1.81, "highest_NQR_line_MHz": 0.904}, "Tl": {"Vzz_1e21_V_per_m2": 6.11, "asymmetry": 0.0}, "Ga": {"Vzz_1e21_V_per_m2": -0.082, "asymmetry": 0.0, "Vzz_axis": "along c", "isotope": "69Ga", "quadrupole_coupling_size_MHz": 0.338, "highest_NQR_line_MHz": 0.169}, "F": {"Vzz_1e21_V_per_m2": 8.49, "asymmetry": 0.04}}}, "ground_state": {"method": "r²SCAN", "program": "dft", "energy_above_hull_meV_per_atom": 25, "magnetic_order": "none"}, "notes_on_the_results": {"notes": ["By Löwdin's projections, Ga's p orbital along the axis of Vzz holds 0.40 electrons, and the two across it 0.38 each on average. These counts move charge from anions to cations, so they compare only between sites with like neighbours, and to about 0.03 electron. In our tests an imbalance of under 0.2 electron followed the gradient poorly."]}, "run_times": {"this_property": ["r²SCAN single point with electric field gradients (10 atoms, 6×6×6 k-mesh): 11 s on 4 vCPUs (AMD EPYC).", "r²SCAN single point (10 atoms, 6×6×6 k-mesh): 15 s on 4 vCPUs (Intel Xeon).", "Together these used 1.7 vCPU-minutes."]}}